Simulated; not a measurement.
{"formula": "Ag2InSbSe4", "space_group": "I-4m2", "property": "relaxed structure and formation energy", "method": {"name": "r²SCAN", "program": "dft", "known_error": "On compounds other than oxides and halides in our tests, it missed measured formation enthalpies by 0.06 eV per atom and volumes by 1.6% on average. Its competing phases and elements may have used any of our builds. Put on one zero, their energies agreed within 0.13 meV per atom in nine of ten, but about one magnetic run in fifty ended in another state."}, "notes": ["A learned potential took the relaxation's first steps, and DFT finished it. No distortion of lower symmetry was looked for, except any that an order of spins or orbitals brings, so the crystal may be unstable against one.", "The values with spin–orbit coupling rest on a further run, with no atom moved. All the others leave it out.", "The hull is built from a list of measured and predicted phases of these elements, in the same method. Most of those were relaxed by a learned potential and then loosely by DFT, which in a few left the potential's cell as it was.", "In our tests the cohesive energies of 22 transition metals missed by 0.4 eV per atom on average, and a compound carries its elements' errors in proportion.", "The states at the Fermi level are averaged over about 0.1 eV.", "A label such as Ag1 counts that element's sites, in the structure's order.", "Our list of phases has no other structure of this formula, so none was compared.", "The relaxed crystal is itself among the listed phases, one from the Materials Project."], "structure": {"cell": {"a": 5.65, "c": 11.58}, "sites": [["Ag", "2a", 0, 0, 0], ["Ag", "2c", 0, 0.5, 0.25], ["In", "2b", 0, 0, 0.5], ["Sb", "2d", 0, 0.5, 0.75], ["Se", "4e", 0, 0, 0.2583], ["Se", "4f", 0, 0.5, 0.5027]], "relaxed_in": "r²SCAN", "before_relaxation": {"source": "a calculated one from the Alexandria database", "space_group": "I-4m2", "cell": {"a": 5.698, "c": 11.62}, "sites": [["Ag", "2a", 0, 0, 0], ["Ag", "2c", 0, 0.5, 0.25], ["In", "2b", 0, 0, 0.5], ["Sb", "2d", 0, 0.5, 0.75], ["Se", "4e", 0, 0, 0.2557], ["Se", "4f", 0, 0.5, 0.5019]]}}, "values": {"formation_energy_eV_per_atom": -0.318, "energy_above_hull_meV_per_atom": 71, "cohesive_energy_eV_per_atom": 2.92, "band_gap_eV": 0.0, "states_at_fermi_level_per_eV_per_atom": 0.24, "unenhanced_sommerfeld_coefficient_mJ_per_K2_per_mol_of_atoms": 0.56, "density_g_per_cm3": 6.9, "volume_Å3_per_atom": 23.1, "magnetic_order": "none", "formation_energy_with_spin_orbit_eV_per_atom": -0.314, "band_gap_with_spin_orbit_eV": 0.0, "states_at_fermi_level_with_spin_orbit_per_eV_per_atom": 0.23, "dimensions_of_bonding": 3, "is_polar": false, "nearest_neighbours_Å": {"In–Se": 2.8, "Ag–Se": 2.83, "Sb–Se": 2.83}, "neighbours": {"Ag1": "6 Se (4 at 2.83 and 2 at 2.99 Å) [AgSe₆ octahedron]", "Ag2": "6 Se (4 at 2.83 and 2 at 2.93 Å) [AgSe₆ octahedron]", "In": "6 Se (2 at 2.80 and 4 at 2.83 Å) [InSe₆ octahedron]", "Sb": "6 Se (4 at 2.83 and 2 at 2.86 Å) [SbSe₆ octahedron]", "Se1": "1 In at 2.80 Å, 3 Ag (2 at 2.83 and 1 at 2.99 Å) and 2 Sb at 2.83 Å", "Se2": "3 Ag (2 at 2.83 and 1 at 2.93 Å), 2 In at 2.83 Å and 1 Sb at 2.86 Å"}, "shortest_distances_of_other_pairs_Å": {"Ag–In": 4.0, "Ag–Sb": 4.0}, "lowest_mixture_of_other_formulas": [{"formula": "AgInSe2", "space_group": "I-42d", "share_of_atoms": 0.5, "formation_energy_eV_per_atom": -0.536, "structure_is_from": "the Materials Project"}, {"formula": "AgSbSe2", "space_group": "C2/c", "share_of_atoms": 0.5, "formation_energy_eV_per_atom": -0.242, "structure_is_by_analogy": true}], "energy_above_that_mixture_meV_per_atom": 71}, "notes_on_the_results": {"notes": ["Through its 6 Se, Ag1 shares edges with 4 Ag, 4 In and 4 Sb, and corners with 4 Ag (Ag–Se–Ag 179°) and 2 In. Through its 6 Se, Ag2 shares edges with 4 Ag, 4 In and 4 Sb, and corners with 4 Ag (Ag–Se–Ag 176°) and 2 Sb. Through its 6 Se, In shares edges with 8 Ag and 4 Sb, and corners with 2 Ag and 4 In (In–Se–In 179°). Through its 6 Se, Sb shares edges with 8 Ag and 4 In, and corners with 2 Ag and 4 Sb (Sb–Se–Sb 176°).", "The formation energy is relative to fcc Ag, tetragonal In, rhombohedral Sb and trigonal Se.", "No lower state came from starting with parallel spins.", "Its electrons could fill whole bands, but these overlap the next by at least 1.50 eV."]}, "run_times": {"relaxation_and_ground_state": ["The learned potential PET-MAD, first guess at the structure, which DFT may not use (8 atoms): 22 s on 4 vCPUs (AMD EPYC).", "r²SCAN single point, 5 runs (8 atoms): from 8 s (200 k-points, light settings) to 30 s (200 k-points, spin-polarised, light settings) on 4 vCPUs (Intel Xeon), summing to 89 s.", "r²SCAN relaxation (8 atoms, 200 k-points, 4 steps): 28 s on 4 vCPUs (Intel Xeon).", "r²SCAN relaxation (8 atoms, 432 k-points, 5 steps): 8 s on 16 vCPUs (AMD EPYC).", "r²SCAN single point with band energies (8 atoms, 245 k-points, bands at 114 k-points): 30 s on 4 vCPUs (Intel Xeon).", "r²SCAN single point with density of states (8 atoms, 5×5×5 k-mesh, 10×10×10 k-mesh for the density of states): 24 s on 4 vCPUs (Intel Xeon).", "r²SCAN+SOC single point with density of states (8 atoms, 5×5×5 k-mesh, 10×10×10 k-mesh for the density of states): 15 s on 16 vCPUs (AMD EPYC).", "Together these used 19 vCPU-minutes."]}}